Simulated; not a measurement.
{"formula": "ScZrPSe", "space_group": "R3m", "property": "Bader charges", "method": {"name": "r²SCAN, with Bader's analysis of the density", "program": "our DFT code", "known_error": "In our tests on over 100 crystals, our DFT code's and VASP's mean charges of an element differed by 0.01 e in the median, and by about 0.3 e at most, in perchlorates, where our DFT code's match a calculation with all the electrons."}, "notes": ["A Bader charge is not an oxidation state: in a salt it's usually smaller, and in an alloy it also counts how the atoms share the space.", "Our own script averages the atoms' charges, and gives any maximum of the density on a bond between two like atoms of a non-metal or metalloid to those atoms.", "Electrons between the atoms, as in an electride, count as an atom's unless the density has a maximum there."], "values": {"mean_charges_e": {"Sc": 1.57, "Zr": 1.73, "P": -1.95, "Se": -1.34}, "mean_basin_volumes_Å3": {"Sc": 11.7, "Zr": 14.1, "P": 25.0, "Se": 28.0}}, "structure": {"cell": {"a": 3.722, "c": 19.711}, "sites": [["Sc", "3a", 0, 0, 0], ["Zr", "3a", 0, 0, 0.1893], ["P", "3a", 0, 0, 0.5943], ["Se", "3a", 0, 0, 0.763]], "relaxed_in": "r²SCAN", "starting_structure": "a calculated one from the Alexandria database"}, "ground_state": {"method": "r²SCAN", "program": "our DFT code", "energy_above_hull_meV_per_atom": 74, "magnetic_order": "none"}, "run_times": {"this_property": ["Our DFT code, r²SCAN single point with Bader charges (4 atoms, 2,916 k-points): 34 s on 4 vCPUs (AMD EPYC)."]}}